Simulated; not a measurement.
{"material": "amorphous Ge₅₀S₅₀", "family": "selector and phase-change alloys", "design": {"base": "Ge", "second": "S", "second_percent": 50, "third": null, "third_percent": 0, "fourth": null, "fourth_percent": 0}, "nominal_atomic_percent": {"Ge": 50.0, "S": 50.0}, "method": "A learned potential (a NEP) cooled 6 melts of about 100 atoms (starting temperature 1200 K) at 0.7 K/ps, under 0.3 GPa, and another, PET-MAD, annealed them. r²SCAN+rVV10 then relaxed each glass's atoms and volume at 0 K. The melts were cooled under a load, which was chosen to bring six trial glasses near their measured densities. So fast a quench leaves more disorder than a real glass has, and the composition may really crystallise or unmix. The cells were relaxed in r²SCAN+rVV10 at one k-point, without spin, first by VASP and then more tightly by our DFT code, which moved a cell's atoms by up to 0.13 Å. The density, the neighbours, the spectrum and HSE06's levels are our DFT code's, of the cells as it left them. The moduli, the formation energy and any dielectric constant are VASP's, of the cells as VASP had left them. A cell counts as relaxed if no force is over 0.15 eV/Å. A learned potential proposes how the ions follow a strain or a field, and directions in which it slides are pinned. That can leave one cell's modulus a fifth too high. The moduli are Voigt's averages, an upper bound. Neighbours are counted within 0.4 Å of the sum of their covalent radii but not across four-membered rings, and their means are over the atoms. The mean bond length averages each kind of bond's median. The formation energy is from the elements' crystals and molecules, whose runs had their own cutoff and k-meshes, with no correction. The electrons' responses are plain r²SCAN's. The spectrum is our DFT code's, of independent electrons on a 2×2×2 mesh, with the empty bands raised by HSE06's shift. Tauc's line is fitted where α is 100,000 to 400,000 per cm. The index is at 1550 nm, from that spectrum alone. The index leaves out the defects' absorption, below the Tauc gap or under 0.25 eV in r²SCAN. From that cut up to the foot of the range of Tauc's fit, or to 0.2 eV above the cut if that is higher, ε₂ is capped by a curve of Tauc's form, (1 − cut/E)², which is scaled to meet the spectrum there, so that ε₂ falls to zero with no step. That shape is a choice. The index's standard error holds the cut and the cap still. A nearly gapless cell's index can be a fifth from the others'. In plain r²SCAN the mean gap of the cells is 0.62 eV at Γ, but 0.36 eV on the spectrum's mesh, so a gap at Γ can overstate a cell's band gap.", "check_against_measurements": {"summary": "Against measurements on chalcogenide films and glasses, this method's mean error, and its root-mean-square error in a change, were: density 3% low and 4% (32 cases, and 1 with no value); Young's modulus 14% low and 20% (32 cases); index 7% high and 11% (18 cases); dielectric constant κ 4% high and 24% (8 cases, and 2 with no value); Tauc gap 22% low and 29% (27 cases). Over amorphous materials of all sorts, they were 1% high and 2% for 50 bond lengths, and 1% high and 13% for 53 coordination numbers. Between like materials the Tauc gap did no better than predicting no change. There were too few cases to judge dielectric constant κ. No formation energy or thermal conductivity was compared. The check didn't have the cap on the spectrum, or our DFT code's relaxation, spectra and levels, so the errors with those are untested.", "properties": {"density": {"bar": "met", "least_change_taken_as_resolved": "10%"}, "Young's modulus": {"bar": "missed, with an error in a change of 20%, against a bar of 13% and 44% for predicting no change", "least_change_taken_as_resolved": "22%"}, "refractive index": {"bar": "missed, with an error in a change of 11%, against a bar of 3.5% and 22% for predicting no change", "least_change_taken_as_resolved": "13%"}, "mean bond length": {"bar": "missed, with an error in a change of 2.7% among films, against a bar of 2% and 22% for predicting no change", "least_change_taken_as_resolved": "4%"}, "mean coordination number": {"bar": "missed, with an error in a change of 13% (15% among films), against a bar of 10% and 69% for predicting no change", "least_change_taken_as_resolved": "17%"}}, "failed": {"Tauc gap, between like materials": "an error in a change of 29%, against a bar of 9% and 24% for predicting no change"}}, "density_g_per_cm3": {"mean": 3.684, "standard_error": 0.007, "cells": 6}, "youngs_modulus_gpa": null, "refractive_index": {"mean": 3.181, "standard_error": 0.022, "cells": 6}, "static_dielectric_constant": {"mean": 19.711, "standard_error": 0.58, "cells": 3}, "tauc_gap_ev": {"mean": 0.822, "standard_error": 0.117, "cells": 6}, "mean_coordination": {"mean": 2.987, "standard_error": 0.007, "cells": 6}, "mean_bond_length_angstrom": {"mean": 2.369, "standard_error": 0.007, "cells": 6}, "formation_energy_ev_per_atom": {"mean": -0.165, "standard_error": 0.002, "cells": 6}, "reuss_lower_bound_on_youngs_modulus_gpa": null, "neighbours": {"Ge": {"Ge": {"number": 1.22, "median_distance_angstrom": 2.545}, "S": {"number": 2.377, "median_distance_angstrom": 2.323}}, "S": {"Ge": {"number": 2.377, "median_distance_angstrom": 2.323}}}, "spectrum": {"note": "Near and below the gap it includes the defect states that so fast a quench leaves. There one cell's transition can dominate, and so coarse a mesh can exaggerate it.", "photon_energy_ev": [0.3, 0.8, 1.3, 1.8, 2.3, 2.8, 3.3, 3.8], "epsilon_2": [0.0, 2.234, 3.017, 4.006, 5.203, 6.087, 7.127, 8.257]}, "each_cells_hse06_gap_between_levels_at_gamma_ev": [1.225, 1.058, 0.547, 1.108, 0.651, 0.614], "hse06_shift_of_the_spectrum_ev": 0.38, "each_cells_refractive_index": [3.118, 3.162, 3.203, 3.177, 3.15, 3.272], "notes_on_the_results": {"why_null": "Values of youngs_modulus_gpa and reuss_lower_bound_on_youngs_modulus_gpa that aren't known to be sound are left out.", "remarks": ["Cell 3 gave no response to a field. The electrons didn't reach self-consistency.", "HSE06's highest filled and lowest empty levels at Γ may be a defect's.", "HSE06's shift is how much further apart it puts the six levels on each side of the gap, on average, than r²SCAN does.", "Tauc's line is fitted to the cells' mean r²SCAN spectrum of independent electrons, raised by HSE06's shift, where α is 100,000 to 400,000 cm⁻¹.", "The cells that have a spectrum have a mean density of 3.684 g/cm³.", "The index depends on the place and the shape of its cut. With a linear ramp from 0.2 eV below the cut to 0.2 eV above it, in place of the cap, it would be 3.306."]}, "run_times": ["melt and quench on a learned NEP in LAMMPS, and an anneal on PET-MAD-S 1.6, 6 runs (100 atoms): 1,408 to 1,662 s each on 4 vCPUs (AMD EPYC).", "r²SCAN+rVV10 relaxation in our DFT code, 6 runs (100 atoms): 42 to 118 s each on 8 vCPUs (AMD EPYC, Intel Xeon).", "r²SCAN optical spectrum and HSE06 levels in our DFT code, 6 runs (100 atoms): 61 to 104 s each on 16 vCPUs (AMD EPYC, Intel Xeon)."]}